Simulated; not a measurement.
{"formula": "CsFeO4", "space_group": "Pnma", "property": "magnetic ground state among collinear orders", "method": {"name": "r²SCAN+U (U = 2.5 eV on Fe)", "program": "dft", "known_error": "On oxides and halides with a U in our tests, it told rightly whether a magnet has a net moment or is an antiferromagnet in 158 of 184, missed measured ordered moments by 0.3 μB on average, and gave an order to 10 of 11 that really have none. Its competing phases and elements may have used any of our builds. Put on one zero, their energies agreed within 0.13 meV per atom in nine of ten, but about one magnetic run in fifty ended in another state."}, "notes": ["The moments are spins alone, and a site's is that within a sphere whose radius is about 0.4 of its atom's shortest bond.", "A label such as O3 counts that element's sites, in the structure's order.", "In our tests on oxides, the gap in r²SCAN with a U missed measured ones by 0.5 eV on average, and was about as often too wide as too narrow."], "caution": "Some of these results are doubtful; see the notes after them.", "values": {"magnetic_order": "ferromagnetic", "kind_of_order_is_decided_in_this_method": true, "net_moment_μB_per_formula_unit": 1.0, "magnetisation_T": 0.1, "site_moments_μB": {"Fe": 0.78, "O3": 0.03}, "list_of_orders": [{"order": "parallel spins", "energy_meV_per_magnetic_atom": 0}, {"order": "spins opposed in half of the Fe–Fe pairs at 4.45 Å, all at 5.06 Å and all at 5.69 Å", "energy_meV_per_magnetic_atom": 2.2}, {"order": "spins opposed in none of the Fe–Fe pairs at 4.45 Å, half at 5.06 Å and none at 5.69 Å", "energy_meV_per_magnetic_atom": 2.6}, {"order": "spins opposed in none of the Fe–Fe pairs at 4.45 Å, all at 5.06 Å and none at 5.69 Å", "energy_meV_per_magnetic_atom": 2.7}, {"order": "spins opposed in all of the Fe–Fe pairs at 4.45 Å, half at 5.06 Å and none at 5.69 Å", "energy_meV_per_magnetic_atom": 3.7}]}, "structure": {"cell": {"a": 10.039, "b": 5.686, "c": 7.956}, "sites": [["Cs", "4c", 0.1952, 0.25, 0.1494], ["Fe", "4c", 0.0405, 0.25, 0.7092], ["O", "4c", 0.1291, 0.25, 0.5417], ["O", "4c", 0.3842, 0.25, 0.8332], ["O", "8d", 0.075, 0.0205, 0.819]], "relaxed_in": "r²SCAN+U (U = 2.5 eV on Fe)", "starting_structure": "a guess, made by putting other elements into another crystal's structure, and relaxing or resizing it with learned potentials"}, "ground_state": {"method": "r²SCAN+U", "program": "dft", "energy_above_hull_meV_per_atom": 351}, "notes_on_the_results": {"notes": ["By their coarse meshes of k-points, the list's energies can be several meV off.", "This is the lowest state found from 18 collinear starts. The list's distances and energies, per Fe, are from rougher runs with fewer k-points, on the structure relaxed from parallel spins. With the two compared states relaxed and with the full k-points, the best other state lies 2.0 meV per Fe higher. The list leaves out further states, from +3.0 up.", "In its magnetic order, a distortion shifts atoms by up to 0.03 Å, which is averaged out in the structure that is given.", "The electrons with a U may settle in several states, and this is the lowest that a search found in this cell. A run that starts from free atoms' orbitals, with high parallel spins, ends instead in another insulating state. That lies 2 meV per atom above the lowest state that a search of the orbitals finds, with both on a starting guess that a learned potential had relaxed and DFT hadn't."]}}